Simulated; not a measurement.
{"formula": "LiClO4", "space_group": "Pnma", "property": "relaxed structure and ground state", "method": {"name": "B3LYP", "program": "dft", "in_general": "The crystal is relaxed with density functional theory in a plane-wave PAW code, using B3LYP, a hybrid functional that was fitted to molecules, with a fifth of exact exchange, with spin. DFT starts from a learned potential's guess (PET-MAD or PET-OMat) where that lies near the starting structure, and from the starting structure too where the guess goes far. A few collinear magnetic orders are tried wherever a moment survives, and the relaxation keeps the starting symmetry unless such an order lowers it. All this is at 0 K, for perfectly ordered crystals, without zero-point energy, spin–orbit coupling, a Hubbard U or long-range dispersion forces. Here r²SCAN relaxes each crystal first and searches its magnetic orders. B3LYP then relaxes it again on a coarser k-mesh, and its energy is corrected to the usual mesh by the change that r²SCAN shows between the two. In HSE06, where we tested it, that leaves an error of about 2 meV per atom in an insulator, and up to 20 in a metal. Where both functionals give a crystal no moments and a gap of over 0.15 eV, and r²SCAN shows that the coarser mesh displaces its structure, that is corrected in the same way."}, "values": {"volume_Å3_per_atom": 12.51, "density_g_per_cm3": 2.35, "formation_energy_eV_per_atom": -0.494, "band_gap_eV": 8.38, "least_direct_gap_eV": 8.38, "magnetic_order": "none"}, "structure": {"cell": {"a": 8.726, "b": 7.001, "c": 4.917}, "sites": [["Li", "4a", 0, 0, 0], ["Cl", "4c", 0.1802, 0.25, 0.4529], ["O", "4c", 0.1234, 0.25, 0.7284], ["O", "4c", 0.3472, 0.25, 0.4537], ["O", "8d", 0.1285, 0.0805, 0.3144]], "relaxed_in": "B3LYP", "starting_structure": "a measured one from the Crystallography Open Database", "before_relaxation": {"space_group": "Pnma", "cell": {"a": 8.657, "b": 6.913, "c": 4.832}, "sites": [["Li", "4a", 0, 0, 0], ["Cl", "4c", 0.1826, 0.25, 0.4581], ["O", "4c", 0.129, 0.25, 0.7395], ["O", "4c", 0.3499, 0.25, 0.4533], ["O", "8d", 0.1291, 0.0793, 0.3211]]}}, "measured": ["Measured at an unlisted temperature: a = 8.657 Å, b = 6.913 Å and c = 4.832 Å (Wickleder, Zeitschrift für anorganische und allgemeine Chemie 629, 1466, 2003; COD 1536552). The relaxed volume is 3.9% larger. In the measured cell, the relaxed fractional coordinates put every atom within 0.08 Å of its measured place."], "notes_on_the_results": {"notes": ["Relaxed LiClO₄: space group Pnma, 24 atoms in the primitive cell, 12.51 Å³ per atom, 2.35 g/cm³", "Neighbours: Li has 6 O (2 at 1.99, 2 at 2.21 and 2 at 2.45 Å) [LiO₆ octahedron, uneven bonds, angles 76 to 104°]. Cl has 4 O (3 at 1.44 and 1 at 1.46 Å). O1 has 1 Cl at 1.44 Å and 2 Li at 2.45 Å. O2 has 1 Cl at 1.46 Å and 2 Li at 2.21 Å. O3 has 1 Cl at 1.44 Å and 1 Li at 1.99 Å. The shortest Li–Li distance is 3.50 Å.", "Formation energy: −0.494 eV per atom, from bcc Li (space group Im-3m), Cl₂ molecules and O₂ molecules.", "Magnetism: no moments.", "r²SCAN had relaxed the crystal to 11.79 Å³ per atom.", "Band gap (B3LYP): 8.38 eV, direct, at Γ. The valence bands are as high at a point near k = (0, 0.33, 0), to within 0.01 eV. On this structure r²SCAN's gap is 6.88 eV, and direct. Here k is in the reciprocal axes of the conventional cell."]}, "run_times": {"this_calculation": ["The learned potential PET-MAD, first guess at the structure, which DFT may not use (24 atoms): 15 s on 4 vCPUs (AMD EPYC).", "r²SCAN single point, 2 runs (24 atoms): 11 s (18 k-points) and 18 s (36 k-points, spin-polarised) on 4 vCPUs.", "r²SCAN single point, 2 runs (24 atoms, 144 k-points): 7 to 20 s each on 16 vCPUs.", "r²SCAN relaxation (24 atoms, 36 k-points, 6 steps): 9 s on 16 vCPUs (AMD EPYC).", "B3LYP relaxation (24 atoms, 18 k-points, 6 steps): 57 s on 16 vCPUs (AMD EPYC).", "r²SCAN single point with band energies (24 atoms, 36 k-points, bands at 65 k-points): 16 s on 16 vCPUs (Intel Xeon).", "r²SCAN single point with band energies, 2 runs (24 atoms, 36 k-points): 11 s (bands at 6 k-points) and 16 s (bands at 16 k-points) on 4 vCPUs (Intel Xeon).", "B3LYP single point (24 atoms, 24 k-points): 33 s on 16 vCPUs (Intel Xeon).", "Together these used 43 vCPU-minutes."]}}